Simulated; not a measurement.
{"film": "amorphous In–Ga–Zn oxide (In:Ga:Zn = 10:1:1)", "defect": "an oxygen vacancy", "method": "Plane-wave PAW DFT in VASP 6.6.1, with the potentials In_d, Ga_d_GW, Zn, O and H, at 450 eV, in a periodic amorphous cell of about 72 metal atoms, made self-consistent at the one k-point (¼, ¼, ¼). Each run begins with a rough one in PBEsol, which in a charged cell gives a BRMIX warning, as it starts from neutral atoms. Every run is a single point at a structure that r²SCAN relaxed in our DFT code, in a cell that a learned potential had quenched. A defect's structure is a minimum from a search about one site. It needn't be the lowest there, nor its charge the stable one. The cell has one defect for about 100 O, and a uniform background cancels any charge. Its O are matched to the perfect film's by the least movement, which also names any vacant site, and a distance from the defect is from the nearest of that site and its H. r²SCAN and LAK are meta-GGAs, and HSE06 is a screened hybrid. A quadrupole coupling, as NMR sees it, is C_Q = eQV_zz/h, where V_zz is the largest principal value in size of the electric field gradient at the nucleus, with the atoms at rest and no spin. η is that tensor's asymmetry, from 0 to 1, and near 1 the sign of C_Q means little. Q is 2.85783 for ²H, −25.58 for ¹⁷O, 772 for ¹¹⁵In, 107 for ⁷¹Ga and 122 for ⁶⁷Zn, in mb (Pyykkö, Mol. Phys. 116, 1328, 2018), the last good to 8%. The cores are frozen, so their polarisation is left out. The atoms described are any H, any hydroxyl's O, the nearest metal to any H on metal and, where electrons are trapped, the nearby metal or pair of metals whose spheres gain most s electrons in r²SCAN. Beside an H, those must also match the metals that hold the electrons in our DFT code. If that leaves no O or no metal, the most changed one is added, which is that within 4 Å whose 1s level the defect moves most, up or down. In, Ga and Zn count as bonded to O within 2.65, 2.35 and 2.5 Å, and to H within 2.45, 2.2 and 2.25, and H to O within 1.3.", "film's_making": "The film is modelled by 7 cubic, periodic and stoichiometric cells of 177 atoms, with no surface and no hydrogen of their own. A learned potential cooled each from a melt, at 30 K/ps from 1,900 to 700 K, at no pressure. Most compositions were cooled more slowly, but those like this one then tend to crystallise. 1 more of this film's cells was dropped for beginning to crystallise. r²SCAN relaxed the cells to zero pressure, though a cube keeps a shear stress of about 1 GPa, and aged them: it put a vacancy (neutral, and +2) or a proton at each O, or a hydride beside each metal atom, relaxed, undid that and relaxed again, and kept any form that was over 0.04 eV lower with no O–O or metal–metal bond. A wider search can still find lower ones. A sputtered or ALD film isn't made so, and its structure may differ.", "known_errors": "Against PySCF's r²SCAN with all electrons in 11 small molecules, the gradients at In, Ga and Zn were on average 10 to 12% too small with the usual potentials, and 2 to 4% with semicore ones, which free the next s and p shells. With either they were about 4% too small at O, and 3% too large at H. In four cells of amorphous InGaZnO₄, semicore potentials raised In's by 10%, Ga's by 9% and Zn's by 4%. No value here is corrected for that. In five defects' cells with the usual potentials, a cutoff of 600 eV or four k-points moved an element's in r²SCAN by under 1% on average. No larger cell was tried, and no second code has repeated a film.", "lab_check": "Against seven measured couplings of Zn, Ga and O in crystalline oxides and hydroxides, r²SCAN's median miss was 20%, which misses our bar of 15%, LAK's 20% and HSE06's 18%. r²SCAN's were 20 to 26% too small at three Ga, 43% at the one Zn, and up to 17% too large at three O. With semicore potentials, which we tried afterwards, its median miss was 18%. We found none at In or H, or in a film.", "series": "Quadrupole couplings: oxygen vacancies in amorphous In–Ga–Zn oxide (In:Ga:Zn = 10:1:1)", "cell": {"name": "cell 5, site 95, from a later search", "atoms_with_no_defect": "In60 Ga6 Zn6 O105", "side_Å": 13.35, "film's_density_g/cm³": 6.57}, "charge": "+2", "metals_about_the_vacant_site_in_the_perfect_film": "In3", "atoms_within_4_Å_of_the_defect_or_described_below,_by_their_numbers_in_this_cell,_xyz_in_Å": "the vacant site: 0.00 0.00 0.00; In 7: 1.68 -0.63 -0.13; O 120: 1.48 1.41 0.33; O 168: 0.29 -2.17 0.48; In 9: -0.05 1.67 1.66; O 113: -2.18 -0.53 -0.96; O 146: -1.77 0.29 1.69; In 47: -1.75 -1.59 0.80; O 108: 0.40 0.91 -2.45; O 122: 1.10 0.28 2.80; O 88: -1.36 2.70 0.20; In 42: -2.90 1.25 -0.06; In 59: -1.47 -0.09 -2.95; In 6: 1.78 2.29 -1.55; O 172: 2.32 -1.85 -1.70; O 166: 3.21 0.71 -1.56; O 144: 3.17 -1.44 1.16", "nuclei": [{"nucleus": "¹⁷O of atom 120", "is": "the most changed O within 4 Å", "neighbours_(and_how_many_O_each_metal_has)": "In at 2.05 Å (6 O), In at 2.10 Å (5 O), In at 2.10 Å (5 O)", "from_the_defect_Å": 2.07, "in_the_perfect_film": "In at 2.05 Å (5 O), In at 2.10 Å (5 O), In at 2.11 Å (6 O)", "moved_from_there_Å": 1.3, "in_the_perfect_film_in_r²SCAN": {"C_Q_MHz": 4.64, "η": 0.08}, "C_Q_MHz": {"r²SCAN": 4.1, "LAK": 3.84, "HSE06": 4.33}, "η": {"r²SCAN": 0.82, "LAK": 0.94, "HSE06": 0.76}}, {"nucleus": "¹¹⁵In of atom 7", "is": "the most changed metal within 4 Å", "neighbours": "O at 2.09, 2.10, 2.14, 2.17 and 2.49 Å; nearest metal Zn at 3.22 Å", "from_the_defect_Å": 1.8, "in_the_perfect_film": "O at 1.97, 2.08, 2.09, 2.24 and 2.37 Å; nearest metal In at 3.15 Å", "moved_from_there_Å": 0.36, "in_the_perfect_film_in_r²SCAN": {"C_Q_MHz": -374, "η": 0.46}, "C_Q_MHz": {"r²SCAN": -223, "LAK": -220, "HSE06": -236}, "η": {"r²SCAN": 0.37, "LAK": 0.37, "HSE06": 0.37}}], "other_atoms_within_4_Å": {"columns": "the atom (and its neighbours), its distance from the defect in Å, C_Q in MHz in the perfect film in r²SCAN, the same here in r²SCAN, LAK and HSE06, and η here in r²SCAN", "rows": ["O 168 (In2Ga) 2.24 -2.93 5.53 5.11 5.83 0.51", "In 9 (6 O) 2.36 -101 -257 -255 -268 0.80", "O 113 (In3, was In4) 2.44 2.81 4.73 4.37 5.05 0.16", "O 146 (In4) 2.46 -2.28 -1.93 1.73 -2.08 0.93", "In 47 (4 O, was 5 O) 2.50 258 -314 -310 -335 0.54", "O 108 (In2Zn) 2.64 -5.97 -4.37 -4.03 -4.71 0.90", "O 122 (In3) 3.02 5.02 4.62 4.20 4.92 0.44", "O 88 (In4) 3.03 -1.91 1.64 1.49 1.76 0.14", "In 42 (5 O) 3.16 241 290 286 307 0.67", "In 59 (6 O) 3.29 -136 91 90 97 0.97", "In 6 (5 O) 3.30 159 -235 -232 -250 0.74", "O 172 (In4) 3.43 -2.26 -2.08 -1.91 -2.25 0.59", "O 166 (In3Zn) 3.64 2.44 3.36 3.09 3.49 0.64", "O 144 (In3Zn) 3.67 3.45 3.60 3.36 3.83 0.10"]}, "run_times": ["r²SCAN ground state, with core levels and field gradients, in VASP, 2 runs (176 to 177 atoms): 831 to 833 s each on 16 vCPUs (AMD EPYC).", "LAK ground state, with core levels and field gradients, in VASP (176 atoms): 1,269 s on 16 vCPUs (AMD EPYC).", "HSE06 ground state, with core levels and field gradients, in VASP (176 atoms): 3,336 s on 16 vCPUs (Intel Xeon)."]}